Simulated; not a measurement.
{"formula": "C20H4F10O6", "space_group": "P2_1/c", "property": "point defect", "of": {"defect": "H vacancy", "site": ["H", "4e", 0.1483, 0.6741, 0.4228]}, "method": {"name": "DD-RSH-CAM supercell at one k-point, with the atoms held where r²SCAN+rVV10 left them after a search in PBEsol, and corrected for its size", "program": "VASP 6.6.1, with our DFT code for the band gap and the permittivities, and pydefect 0.10.1 for the correction"}, "notes": ["The remaining notes are on the crystal's structure and ground state.", "In a crystal of molecules, the gap in r²SCAN+rVV10 was typically 35 to 45% narrower than by G₀W₀ in our tests."], "caution": "Some of these results are doubtful; see the notes after them.", "values": {"host_band_gap_eV": 6.96, "stable_charges": [1, 0, -1], "transition_levels": [{"charges": "+1/0", "above_valence_band_eV": 1.74, "below_conduction_band_eV": 5.22}, {"charges": "0/-1", "above_valence_band_eV": 5.42, "below_conduction_band_eV": 1.54}]}, "structure": {"cell": {"a": 5.846, "b": 9.977, "c": 16.893, "beta": 108.88}, "sites": [["C", "4e", 0.0089, 0.187, 0.381], ["C", "4e", 0.0348, 0.0758, 0.3355], ["C", "4e", 0.1468, 0.1993, 0.8831], ["C", "4e", 0.2023, 0.0779, 0.2932], ["C", "4e", 0.3144, 0.1983, 0.8411], ["C", "4e", 0.3433, 0.1906, 0.2957], ["C", "4e", 0.3313, 0.6954, 0.4229], ["C", "4e", 0.409, 0.6732, 0.9564], ["C", "4e", 0.4746, 0.1878, 0.1784], ["C", "4e", 0.4674, 0.5618, 0.984], ["H", "4e", 0.1483, 0.6741, 0.4228], ["H", "4e", 0.4552, 0.6175, 0.4574], ["O", "4e", 0.2757, 0.1854, 0.1282], ["O", "4e", 0.3141, 0.6881, 0.3353], ["O", "4e", 0.4704, 0.6908, 0.2369], ["F", "4e", 0.0997, 0.0327, 0.6674], ["F", "4e", 0.1219, 0.0927, 0.9272], ["F", "4e", 0.1469, 0.6847, 0.0768], ["F", "4e", 0.2314, 0.5305, 0.7515], ["F", "4e", 0.4558, 0.0914, 0.8471]], "relaxed_in": "r²SCAN+rVV10", "starting_structure": "a measured one from the Crystallography Open Database"}, "ground_state": {"method": "r²SCAN+rVV10", "program": "our DFT code", "energy_above_hull_meV_per_atom": 429, "magnetic_order": "none"}, "notes_on_the_results": {"notes": ["Charges from +3 to −1 were calculated, in a supercell of 160 atoms whose images lie 11.6 Å apart. There, at one mean-value k-point, away from Γ, VASP relaxed ten defect structures with PBEsol, and then, with r²SCAN+rVV10, the best at each charge that the defect held. A relaxation stops, often at its first step in the second functional, once it is predicted to gain under 4 meV more in the first or 8 meV in the second, and that gain is counted. One that runs out of steps may have up to 50 meV left. The size correction (after Kumagai and Oba) uses a static permittivity of 2.4 to 3.2 by axis. Of two sites it is on the one that is lowest at a charge of +1, by 0.00 eV in PBEsol. Its other charges were started only there, and on another site its levels may differ.", "VASP then ran DD-RSH-CAM on three of the defect's structures and on the perfect cell, with the atoms held. Those are the states that were stable in r²SCAN or might become so, and the hybrid hasn't tested any other charge. The valence-band top is the perfect cell's highest level, moved by r²SCAN's step from its k-point to the true top, and the gap of 7.0 eV is DD-RSH-CAM's by our DFT code. DD-RSH-CAM's share of exact exchange falls from 100% at short range to 41% at long range, which is the inverse of the crystal's electronic permittivity, and is half way between at 0.4 Å.", "As the Fermi level rises through the gap, the defect's charge goes from +1 to 0, then −1. (+1/0) lies 1.74 eV above the valence-band top and 5.22 eV below the conduction-band bottom. (0/−1) lies 5.42 eV above the valence-band top and 1.54 eV below the conduction-band bottom.", "Counting from the valence-band top, the study from r²SCAN+rVV10's energies, in HSE06's gap of 4.7 eV, has (+1/0) at 0.80 eV; (0/−1) at 3.83 eV. That puts (+1/0) 3.86 eV and (0/−1) 0.83 eV below HSE06's conduction-band bottom.", "At a charge of +1, one H atom nearby moves 2.1 Å, into the empty site (so that the vacancy is then on that atom's site), and then has 1 C at 1.09 Å. At a charge of 0, with one unpaired electron and 91% of the atoms' spin on five C, one H atom nearby moves 2.0 Å, into the empty site (so that the vacancy is then on that atom's site), and then has 1 C at 1.08 Å. At a charge of −1, one H atom nearby moves 2.0 Å, into the empty site (so that the vacancy is then on that atom's site), and then has 1 C at 1.08 Å.", "At a charge of −1, DD-RSH-CAM leaves a force of 1.2 eV/Å, net of any in the perfect cell, on an atom, so that state might gain up to some tenths of an eV by relaxing.", "At a charge of +1, 0 and −1 the vacancy has moved from the site that is named to a neighbouring one, which may be of another kind. Only the nearest neighbours are listed, so longer bonds may be left out.", "In the study in r²SCAN, the last electron at a charge of −1 is bound hardly more deeply, if at all, than one that traps itself in the perfect crystal, which gains 0.97 eV with its self-interaction avoided. So it may belong or pass to the host, and that charge may not be stable. In our tests on nine oxides of Zn, Cd or main-group metals, DD-RSH-CAM's gap was always wider than the measured one, by 0.7 eV on average. So this gap may be too wide, and levels may lie nearer one edge or both than is given.", "The remaining notes are on the crystal's structure and ground state.", "Its volume ends 5% smaller than in the measured structure from which it began. The calculation leaves out thermal and zero-point expansion."], "on_the_method": {"known_error": "This sort of defect wasn't checked systematically, but donors' levels deeper than 0.1 eV were 0.4 eV from measured ones on average, and anion vacancies' 0.2 eV."}}, "run_times": {"this_property": ["Our DFT code, r²SCAN DFPT permittivity and Born charges with their ground state (80 atoms, 12 k-points, further k-points of its own for the field's response): 53 s on 16 vCPUs (Intel Xeon).", "Our DFT code, RPA@r²SCAN dielectric matrix at one q-point with its ground state (80 atoms, 2 k-points, 3,889 empty bands, 100 eV screening cutoff): 11 min on 16 vCPUs (Intel Xeon).", "Our DFT code, DD-RSH-CAM single point (80 atoms, 6 k-points): 4.2 min on 32 vCPUs (Intel Xeon).", "Our DFT code, DD-RSH-CAM's screened stand-in single point with band energies (80 atoms, 6 k-points, bands at 1 k-point): 5.4 min on 32 vCPUs (Intel Xeon).", "Our DFT code, r²SCAN single point, 2 runs (80 atoms): 10 s (12 k-points) and 39 s (48 k-points) on 16 vCPUs (Intel Xeon).", "Our DFT code, r²SCAN single point with band energies, 3 runs (80 atoms): from 29 s (12 k-points, bands at 20 k-points) to 36 s (12 k-points, bands at 46 k-points) on 16 vCPUs (Intel Xeon), summing to 94 s.", "Our DFT code, HSE06 single point with band energies (80 atoms, 6 k-points, bands at 1 k-point): 3.0 min on 32 vCPUs (Intel Xeon).", "Our DFT code, r²SCAN DFPT Γ-point phonons, permittivity and Born charges with their ground state (80 atoms, 12 k-points, further k-points of its own for the field's response): 7.8 min on 16 vCPUs (Intel Xeon).", "pydefect, finite-size charge corrections, 11 runs: 2 to 3 s each on 4 vCPUs (AMD EPYC), summing to 25 s.", "Its runs, timed or not, include those on the perfect crystal, and the semilocal search for the defect's structures."]}}